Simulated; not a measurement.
{"formula": "Fe6Ni5Ir", "space_group": "Cmmm", "property": "magnetic ground state among collinear orders", "method": {"name": "r²SCAN", "program": "dft", "known_error": "On metals of V to Ni other than oxides and halides in our tests, it told rightly whether a magnet has a net moment or is an antiferromagnet in 82 of 96, made strong magnets' net moments 14% too large on average, and gave moments to 13 of 22 that have no magnetic order. Its competing phases and elements may have used any of our builds. Put on one zero, their energies agreed within 0.13 meV per atom in nine of ten, but about one magnetic run in fifty ended in another state."}, "notes": ["The moments are spins alone, and a site's is that within a sphere whose radius is about 0.4 of its atom's shortest bond.", "A label such as Fe1 counts that element's sites, in the structure's order.", "The values with spin–orbit coupling rest on a further run, with no atom moved and the spins started along c. All the others leave it out.", "Moments that are too large can reverse the polarisation's sign, as they do in iron.", "r²SCAN puts the magnetic metals Cr, Fe and Co too low in energy beside many of their compounds, so one that has been made can seem unstable, most of all where that element is among its competing phases.", "In our tests r²SCAN made most magnetic metals' net moments too large, a few by over half. A weak moment can be several times too large, and even a large one may not be real."], "caution": "Some of these results are doubtful; see the notes after them.", "structure": {"cell": {"a": 3.631, "b": 10.815, "c": 7.08}, "sites": [["Fe", "4k", 0, 0, 0.242], ["Fe", "8n", 0, 0.3307, 0.2461], ["Ni", "2b", 0.5, 0, 0], ["Ni", "4i", 0, 0.1669, 0], ["Ni", "4j", 0, 0.1707, 0.5], ["Ir", "2c", 0.5, 0, 0.5]], "relaxed_in": "r²SCAN", "starting_structure": "a calculated one from the Alexandria database"}, "values": {"magnetic_order": "ferromagnetic", "kind_of_order_is_decided_in_this_method": true, "net_moment_μB_per_formula_unit": 21.37, "magnetisation_T": 1.79, "site_moments_μB": {"Fe1": 3.02, "Fe2": 2.97, "Ni1": 0.81, "Ni2": 0.82, "Ni3": 0.73, "Ir": 0.55}, "spin_polarisation_at_fermi_level_percent": -55, "with_spin_orbit": {"sizes_of_spin_moments_μB": {"Fe": 3.0, "Ni": 0.79, "Ir": 0.55}, "net_spin_moment_μB_per_formula_unit": 21.46}, "without_it_on_the_same_k_points": {"sizes_of_spin_moments_μB": {"Fe": 3.0, "Ni": 0.8, "Ir": 0.58}, "net_spin_moment_μB_per_formula_unit": 21.55}, "list_of_orders": [{"order": "parallel spins", "energy_meV_per_magnetic_atom": 0}, {"order": "spins opposed in none of the Fe2–Fe2 pairs at 2.52 Å, none of the Fe1–Fe1 pairs at 3.43 Å and all of the Fe2–Fe2 pairs at 3.60 Å", "energy_meV_per_magnetic_atom": 22}, {"order": "spins opposed in none of the Fe2–Fe2 pairs at 2.52 Å, all of the Fe1–Fe1 pairs at 3.43 Å and none of the Fe2–Fe2 pairs at 3.60 Å", "energy_meV_per_magnetic_atom": 70}, {"order": "spins opposed in all of the Fe2–Fe2 pairs at 2.52 Å, none of the Fe1–Fe1 pairs at 3.43 Å and all of the Fe2–Fe2 pairs at 3.60 Å", "energy_meV_per_magnetic_atom": 106}]}, "ground_state": {"method": "r²SCAN", "program": "dft", "energy_above_hull_meV_per_atom": 38}, "notes_on_the_results": {"notes": ["By their coarse meshes of k-points, the list's energies can be several meV off.", "The polarisation is averaged over about 0.1 eV, and is negative since it favours the minority spin.", "This is the lowest state found from 27 collinear starts. The list's distances and energies, per Fe or Ni atom, are from rougher runs with fewer k-points, on the structure relaxed from parallel spins. With the two compared states relaxed and with the full k-points, the best other state lies 20 meV per Fe or Ni atom higher. The best other state turns over less often than the simplest orders do, as with two layers up and two down, or unevenly, as with one spin in four. Against parallel spins, the lowest of the simplest lies at +100 meV per Fe or Ni atom with the full k-points. The list leaves out further states, from +98 up."]}}